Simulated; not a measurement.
{"property": "binding energies and charge levels of a defect pair", "host": "silicon", "formula": "Si", "space_group": "Fd-3m", "defect": "Ge on a site of Si next to Se on a site of Si", "symbol": "Ge_Si–Se_Si", "method": "The defects' values and the gaps are calculated by DFT, and not measured. The main ones are the hybrid HSE06's, with r²SCAN's beside them where those were obtained. The program is the DFT code, a plane-wave PAW code, at 420 eV, with one mean-value k-point in each supercell. In every functional the cell is held at r²SCAN's lattice, and the host's sites and the distances between them are r²SCAN's. At each charge r²SCAN relaxed many starts in the small cell (sites, bonds made or broken, spins and random moves), and the best of those in the main cell. HSE06 then relaxed the best few at the charges that might be stable, with further starts where a carrier might settle on one atom. In the main cell the lowest states' energies add r²SCAN's change from that k-point to a 2×2×2 mesh. Charged cells have Kumagai and Oba's correction (Phys. Rev. B 89, 195205), by our own code, with the static permittivity. Band edges are the perfect crystal's in the same functional, a hybrid's from a coarse mesh plus r²SCAN's change to a fine one, and they aren't shifted to the measured gap. As a check of the size, r²SCAN's lowest structures were relaxed again in the large cell. There is no spin–orbit coupling, dispersion term or vibrational energy. Each run's spin is collinear and fixed. Open shells with no net spin were tried only on dangling bonds in a covalent crystal, or where some moments had turned over by themselves. Holes on separate anions were mostly tried only with parallel spins, so their net spin is undecided.", "known_error": "Against 60 measured levels of pairs, most of them in Si and none a deep one in an oxide, this method's HSE06 missed by 0.09 eV on average and by at most 0.42, so close levels or spins may be in the wrong order, and 14 of the 60 came out metastable or at or beyond a band's edge. Against 18 measured binding energies HSE06 missed by 0.21 eV on average and by at most 0.74, nearly always binding too strongly. Other functionals' values weren't checked against measurements. Levels in wide-gap oxides and nitrides are probably less sure, since they move with the share of exact exchange. The large cell moved about 95% of r²SCAN's levels and bindings by 0.09 eV or less, though it tends to move a layered host's further. Searching 61 defects again, with three times the random moves, found a lower state in HSE06 for 5 of them, by 0.2 to 0.5 eV, and at 7 of 183 stable charges.", "definitions": "The two parts are nearest neighbours of their kinds of site, and an interstitial lies beside its partner or on an atom beside it. A binding energy is the separate parts' energy less the pair's, so it's positive where they attract. At a fixed charge the parts share it in the cheapest way that their counted states allow, which may leave a hole (h⁺) or an electron (e⁻) to the crystal. At a given Fermi level each has its own stable charge, and electrons come and go at that level. A neutral defect is the lowest of its neutral state and its charged ones with their carriers given to the crystal, at the band's edge or self-trapped. Each charge has the lowest sites, shape and spin that were found for it, so a level may join states on unlike sites. Levels are thermodynamic. Stable charges, structures and unlabelled values are HSE06's. A level at or just beyond an edge is of a localised state, and may lie inside the real gap, above all where HSE06's is too narrow. Another functional's values are for the same charges, from its own valence band, and may lie outside its own gap. They're left out where no such state was obtained in it, or its lowest isn't counted. A state isn't counted if a carrier has over 30% of its weight spread on the far half of the atoms, so shallow, hydrogen-like levels are missing, and such a donor or acceptor shows as charged across the gap. Nor is one in which the host breaks down at an extreme charge, by joining its anions with more holes than the parts bring or by further atoms leaving their sites, though most that have a milder charge's shape do count, as do most pairs with v_O at +2. Such states weren't searched in full. A state's energy is its cell's less the perfect cell's, with its electrons exchanged at the valence band's top and no reservoir for its atoms. Its nearest atoms are in Å from its middle. An atom's moment is the spin in its share of the cell, which can be a neighbour's dangling bond's. A small v is a vacancy.", "notes_with_values_in_HSE06_unless_they_name_another_method": [], "band_gap_eV": {"HSE06": 1.14, "r2SCAN": 0.77}, "binding_energies": {"at_fixed_charge": [{"reaction": "Ge_Si(0) + Se_Si(+2) → Ge_Si–Se_Si(+2)", "binding_eV": {"HSE06": 0.09, "r2SCAN": 0.08, "r2SCAN_in_the_large_cell": 0.08}}, {"reaction": "Ge_Si(0) + Se_Si(+1) → Ge_Si–Se_Si(+1)", "binding_eV": {"HSE06": 0.06, "r2SCAN": 0.05, "r2SCAN_in_the_large_cell": 0.06}}, {"reaction": "Ge_Si(0) + Se_Si(0) → Ge_Si–Se_Si(0)", "binding_eV": {"HSE06": 0.05, "r2SCAN": 0.04, "r2SCAN_in_the_large_cell": 0.04}}], "by_fermi_level_in_HSE06": [{"fermi_level": "the valence band's top", "reaction": "Ge_Si(0) + Se_Si(+2) → Ge_Si–Se_Si(+2)", "binding_eV": {"HSE06": 0.09}}, {"fermi_level": "mid-gap", "reaction": "Ge_Si(0) + Se_Si(+1) → Ge_Si–Se_Si(+1)", "binding_eV": {"HSE06": 0.06}}, {"fermi_level": "the conduction band's bottom", "reaction": "Ge_Si(0) + Se_Si(0) → Ge_Si–Se_Si(0)", "binding_eV": {"HSE06": 0.05}}], "between_neutral_defects_in_HSE06": {"binding_eV": {"HSE06": 0.05}, "with_their_carriers_in_the_crystal": []}, "further_apart_in_r2SCAN": {"charge": 2, "about": "Some pairings beyond nearest neighbours, on the nearest pair's kinds of site, each relaxed once at its spin, with no search. A negative energy means that it's bound more strongly.", "pairings": [{"sites_apart_Å": 3.85, "energy_above_the_nearest_pair_eV": {"r2SCAN": 0.07}}, {"sites_apart_Å": 4.52, "energy_above_the_nearest_pair_eV": {"r2SCAN": 0.07}}, {"sites_apart_Å": 5.45, "energy_above_the_nearest_pair_eV": {"r2SCAN": 0.07}}]}}, "stable_charges_in_HSE06": [2, 1, 0], "charge_transition_levels": [{"transition": "(+2/+1)", "above_valence_band_eV": {"HSE06": 0.57, "r2SCAN": 0.24, "r2SCAN_in_the_large_cell": 0.24}, "below_conduction_band_in_HSE06_eV": 0.58}, {"transition": "(+1/0)", "above_valence_band_eV": {"HSE06": 0.92, "r2SCAN": 0.59, "r2SCAN_in_the_large_cell": 0.58}, "below_conduction_band_in_HSE06_eV": 0.22}], "parts_alone": {"Ge_Si": {"stable_charges_in_HSE06": [0], "charge_transition_levels": []}, "Se_Si": {"stable_charges_in_HSE06": [2, 1, 0], "charge_transition_levels": [{"transition": "(+2/+1)", "above_valence_band_eV": {"HSE06": 0.54, "r2SCAN": 0.22, "r2SCAN_in_the_large_cell": 0.22}, "below_conduction_band_in_HSE06_eV": 0.61}, {"transition": "(+1/0)", "above_valence_band_eV": {"HSE06": 0.9, "r2SCAN": 0.58, "r2SCAN_in_the_large_cell": 0.57}, "below_conduction_band_in_HSE06_eV": 0.24}]}}, "states": [{"method": "HSE06, with r²SCAN's change to the finer mesh in its energy", "charge": 2, "stable_for_fermi_levels_eV": [0.0, 0.57], "net_spin_μB": 0, "structure": "One Se lies on a 4-fold site of Si, with 3 Si at 2.49 Å and 1 Ge at 2.61 Å. One Ge lies on a 4-fold site of Si, with 3 Si at 2.39 Å and 1 Se at 2.61 Å. Those two atoms are 2.61 Å apart.", "energy_eV": {"HSE06": -8493.591}, "of_which_Kumagai_Oba_correction_eV": 0.495, "nearest_atoms": ["Se -0.76 0.75 0.76", "Ge 0.76 -0.75 -0.76", "Si 2.04 -2.04 0.79", "Si -0.79 -2.04 -2.04", "Si 2.05 0.80 -2.05", "Si -2.18 -0.71 2.18", "Si -2.17 2.18 -0.71", "Si 0.71 2.18 2.17"]}, {"method": "HSE06, with r²SCAN's change to the finer mesh in its energy", "charge": 1, "stable_for_fermi_levels_eV": [0.57, 0.92], "net_spin_μB": 1, "structure": "One Ge lies on a 4-fold site of Si, with 3 Si at 2.37 to 2.38 Å and 1 Se at 2.66 Å. One Se lies on a 4-fold site of Si, with 3 Si at 2.49 to 2.51 Å and 1 Ge at 2.66 Å. Those two atoms are 2.66 Å apart. Its largest moments, in μB, are 0.16 on Ge, 0.11 on Si and 0.11 on Si.", "energy_eV": {"HSE06": -8493.026}, "of_which_Kumagai_Oba_correction_eV": 0.151, "nearest_atoms": ["Ge -0.77 0.77 0.77", "Se 0.77 -0.77 -0.77", "Si 0.79 2.03 2.04", "Si -2.04 2.03 -0.79", "Si -2.03 -0.79 2.03", "Si 2.19 0.68 -2.19", "Si 2.21 -2.21 0.70", "Si -0.70 -2.21 -2.21"]}, {"method": "HSE06, with r²SCAN's change to the finer mesh in its energy", "charge": 0, "stable_for_fermi_levels_eV": [0.92, 1.14], "net_spin_μB": 0, "structure": "One Ge lies on a 4-fold site of Si, with 3 Si at 2.36 to 2.37 Å and 1 Se at 2.68 Å. One Se lies on a 4-fold site of Si, with 3 Si at 2.49 to 2.53 Å and 1 Ge at 2.68 Å. Those two atoms are 2.68 Å apart.", "energy_eV": {"HSE06": -8492.106}, "of_which_Kumagai_Oba_correction_eV": 0, "nearest_atoms": ["Ge -0.77 0.79 0.77", "Se 0.77 -0.79 -0.77", "Si 0.79 2.02 2.03", "Si -2.03 2.02 -0.79", "Si -2.02 -0.79 2.02", "Si 2.19 0.67 -2.19", "Si 2.24 -2.22 0.70", "Si -0.70 -2.22 -2.24"]}], "search": {"charges_tried": [-2, -1, 0, 1, 2, 3, 4], "r2SCAN_relaxations_in_the_small_cell": 272, "r2SCAN_relaxations_in_the_main_cell": 8, "HSE06_relaxations": 3}, "host_crystal": {"lattice": "relaxed in r²SCAN", "primitive_cell_Å": ["0.0000 2.7221 -2.7221", "-2.7221 -2.7221 0.0000", "0.0000 2.7221 2.7221"], "atoms_Å": ["Si -2.0415 0.6805 -2.0416", "Si -0.6805 2.0416 2.0416"], "static_permittivity_in_r2SCAN_xx_yy_zz": [11.7, 11.7, 11.7], "supercells": {"small": {"atoms": 64, "nearest_image_Å": 10.9}, "main": {"atoms": 216, "nearest_image_Å": 16.3, "matrix": [[-3, -6, -3], [-3, 0, 3], [-3, 0, -3]], "k_point": [0.23, -0.23, -0.25]}, "large": {"atoms": 512, "nearest_image_Å": 21.8}}}, "run_times": ["search of many r²SCAN relaxations, four at a time, in the small cell, 10 runs (64 atoms): 254 to 1,063 s each on 16 vCPUs (AMD EPYC).", "r²SCAN relaxation, in the main cell, 12 runs: 70 to 239 s each on 8 vCPUs (AMD EPYC).", "HSE06 band edges, in the primitive cell (2 atoms): 7 s on 32 vCPUs (AMD EPYC).", "r²SCAN band edges, in the primitive cell, 2 runs (2 atoms): 6 to 14 s each on 32 vCPUs (AMD EPYC).", "HSE06 relaxation, in the main cell, 4 runs: 7 to 16 s each on one H100.", "r²SCAN single point, in the main cell on 2×2×2 k-points, 10 runs: 87 to 304 s each on 16 vCPUs (AMD EPYC).", "r²SCAN single point, in the main cell, 3 runs: 71 to 155 s each on 8 vCPUs (AMD EPYC).", "r²SCAN relaxation, in the large cell: 113 s on 32 vCPUs (AMD EPYC).", "r²SCAN relaxation, in the large cell, 3 runs: 10 to 18 s each on one H100."]}